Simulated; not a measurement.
{"formula": "TiPdCu4", "space_group": "F-43m", "property": "optical response and colour of a metal", "method": {"name": "r²SCAN", "program": "dft", "known_error": "In our tests on 21 metals, its reflectance near 633 nm missed the measured one by 4 percentage points in the median, but by 19 to 28 in copper, TiN and AuAl₂, and in an earlier test by 38 in VN."}, "notes": ["The spectrum is that of independent particles, without local fields or spin–orbit coupling. The free electrons' damping isn't calculated, but taken as 0.1 eV. The transitions between bands are smeared by 0.1 eV, and their lifetimes, which would smooth peaks and dips, are left out.", "A reflectance is a flat surface's at normal incidence, and the colour is that of its mirror reflection in daylight. They and ε are means over polarisations. The film is free-standing and has that mean ε, and the sunlight is AM1.5G. The sphere is far smaller than the wavelength, and a value for a range is a mean over photon energy. The dip is the lowest clear local minimum from 390 to 750 nm, and its place is only rough.", "r²SCAN puts the filled d bands of Cu too high, so any transitions from them begin too low, in a true metal by some tenths of an eV.", "The lowest plasmon is taken as the first energy at which ε₁ rises through zero with an ε₂ under 2, or under 5 if that zero is sharp. The strongest peak of energy loss can lie far higher. Over 8 eV ε₁ often grazes zero, so the plasmon can be many eV wide, and another zero could have counted. Its energy hasn't been tested against measurement."], "structure": {"cell": {"a": 6.734}, "sites": [["Ti", "4a", 0, 0, 0], ["Pd", "4c", 0.25, 0.25, 0.25], ["Cu", "16e", 0.6248, 0.6248, 0.6248]], "relaxed_in": "r²SCAN", "starting_structure": "a calculated one from the Alexandria database"}, "values": {"unscreened_plasma_energy_of_free_electrons_eV": 2.73, "lowest_plasmon_eV": 8.75, "interband_onset_eV": null, "reflectance_percent": {"450 nm": 53, "550 nm": 58, "633 nm": 51, "650 nm": 51}, "permittivity_at_633_nm": {"ε1": 5.9, "ε2": 22}, "dip_in_reflectance": {"wavelength_nm": 670, "reflectance_percent": 50}, "interband_ε2": {"0.5 eV": 89, "0.75 eV": 61, "1 eV": 42, "1.25 eV": 42, "1.5 eV": 22, "2 eV": 22, "3 eV": 23, "5 eV": 5.6}, "colour_CIELAB": {"L*": 80, "a*": -6, "b*": 1, "C*": 6}, "sunlight_absorbed_by_an_opaque_piece_percent": 39, "daylight_through_a_10_nm_film_percent": 17, "absorption_of_a_small_sphere_in_water_um2_per_um3": {"400 to 700 nm": 11, "700 to 1350 nm": 5.2}, "mean_interband_ε2_from_800_to_2500_nm": 47}, "ground_state": {"method": "r²SCAN", "program": "dft", "energy_above_hull_meV_per_atom": 16, "magnetic_order": "none"}, "notes_on_the_results": {"notes": ["The mean ε₁ first rises through zero at 1.69 eV, but with an ε₂ of 19 that is too damped to count as a plasmon. The lowest zero that is sharp, or has little loss, is the plasmon at 8.75 eV.", "Up to 8 eV, the mean ε₂ of the transitions between bands has local peaks of 29 at 2.3 eV and 3.5 at 6.9 eV. It is already over 1 at 0.3 eV, the lowest energy that is looked at, so no onset is given. A clear window, in which it stays under 1 just above the plasmon, is looked for only where the plasmon lies under 5 eV.", "Between 0.5 and 5 eV, a small sphere of it in water absorbs with its most prominent peak at 1.72 eV, where its cross-section for each volume is 9.3 μm² per μm³ and ε is 0.82 + 19i. By 5 eV that cross-section has risen further, to 95. The sphere's plasmon needs ε₁ near −3.5 and a small ε₂."]}, "run_times": {"this_property": ["r²SCAN single point with independent-particle optics (6 atoms, 9×9×9 k-mesh, 89 bands, k·p interpolation between the k-points): 33 s on 4 vCPUs (AMD EPYC)."]}}